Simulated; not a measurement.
{"formula": "C16H14F3N5O", "space_group": "P2_1", "property": "band gap", "method": {"name": "HSE06, without phonons or spin–orbit coupling, but for the values that name the coupling", "program": "dft", "known_error": "In our tests on crystals of molecules or rare-gas atoms, HSE06's gap was 2 to 4.6 eV narrower than our G₀W₀'s and 3.8 narrower than one measured band gap, though 0.3 above one edge of absorption."}, "notes": ["HSE06's band edges were sought on its k-mesh, at points where the ground state's bands lie at or near their edges, and where its own levels pointed to a narrower gap. So a place that symmetry doesn't fix is usually taken from those bands, and is only rough.", "Coordinates of k are in the reciprocal axes of the conventional cell."], "values": {"band_gap_eV": 4.47, "gap_type": "indirect, but nearly direct", "valence_top_at": "zone-boundary point k = (0.5, 0, −0.5)", "conduction_bottom_at": "near k = (0.12, 0.33, −0.13)", "least_direct_gap_eV": 4.5, "least_direct_gap_at": "zone-boundary point k = (0.5, 0, −0.5)", "band_gap_with_spin_orbit_eV": 4.47}, "structure": {"cell": {"a": 7.117, "b": 8.245, "c": 12.887, "beta": 101.24}, "sites": [["C", "2a", 0.0373, 0, 0.4941], ["C", "2a", 0.0896, 0.2028, 0.9127], ["C", "2a", 0.1036, 0.0544, 0.8647], ["C", "2a", 0.1375, 0.5866, 0.6861], ["C", "2a", 0.1612, 0.3358, 0.8677], ["C", "2a", 0.1817, 0.037, 0.7756], ["C", "2a", 0.2346, 0.8441, 0.4435], ["C", "2a", 0.246, 0.3268, 0.7794], ["C", "2a", 0.2536, 0.174, 0.7345], ["C", "2a", 0.3123, 0.4753, 0.7267], ["C", "2a", 0.332, 0.4848, 0.2493], ["C", "2a", 0.3427, 0.319, 0.3901], ["C", "2a", 0.366, 0.9655, 0.1431], ["C", "2a", 0.4075, 0.3612, 0.1977], ["C", "2a", 0.4659, 0.5734, 0.8047], ["C", "2a", 0.4549, 0.2138, 0.2484], ["H", "2a", 0.0238, 0.2156, 0.9811], ["H", "2a", 0.0483, 0.5683, 0.4606], ["H", "2a", 0.0735, 0.6289, 0.7516], ["H", "2a", 0.185, 0.9205, 0.7377], ["H", "2a", 0.1828, 0.6907, 0.6446], ["H", "2a", 0.3147, 0.1628, 0.6644], ["H", "2a", 0.2596, 0.0375, 0.0903], ["H", "2a", 0.2986, 0.602, 0.2117], ["H", "2a", 0.3478, 0.7572, 0.4437], ["H", "2a", 0.3158, 0.3006, 0.4693], ["H", "2a", 0.2967, 0.9113, 0.2032], ["H", "2a", 0.3974, 0.6232, 0.8665], ["H", "2a", 0.4163, 0.8703, 0.0963], ["H", "2a", 0.4675, 0.5082, 0.6211], ["O", "2a", 0.3866, 0.4195, 0.6393], ["N", "2a", -0.0088, 0.5029, 0.612], ["N", "2a", 0.1345, 0.902, 0.3542], ["N", "2a", 0.1811, 0.9011, 0.5324], ["N", "2a", 0.2975, 0.4634, 0.3464], ["N", "2a", 0.4198, 0.196, 0.3463], ["F", "2a", 0.0353, 0.9212, 0.9062], ["F", "2a", 0.1432, 0.4822, 0.9122], ["F", "2a", 0.4369, 0.3847, 0.0992]], "relaxed_in": "r²SCAN+rVV10", "starting_structure": "a measured one from the Crystallography Open Database"}, "ground_state": {"method": "r²SCAN+rVV10", "program": "dft", "energy_above_hull_meV_per_atom": 327, "band_gap_eV": 3.54, "magnetic_order": "none"}, "notes_on_the_results": {"notes": ["Spin–orbit coupling doesn't change the gap in r²SCAN on this structure, and so is taken not to change HSE06's.", "The remaining notes are on the crystal's structure and ground state.", "Its volume ends 8% smaller than in the measured structure from which it began. The calculation leaves out thermal and zero-point expansion."]}, "run_times": {"this_property": ["HSE06 single point with band energies (78 atoms, 12 k-points, bands at 8 k-points): 1.9 min on 32 vCPUs (Intel Xeon).", "r²SCAN single point, 2 runs (78 atoms): 23 s (18 k-points) and 66 s (60 k-points) on 16 vCPUs (Intel Xeon).", "r²SCAN single point with band energies, 2 runs (78 atoms, 18 k-points): 80 s (bands at 35 k-points) and 86 s (bands at 61 k-points) on 16 vCPUs (Intel Xeon).", "r²SCAN+SOC single point with band energies (78 atoms, 18 k-points, with a search for the band edges over many further k-points): 5.5 min on 16 vCPUs (Intel Xeon).", "Together these used 3.6 vCPU-hours.", "Of these, the runs added for a study of the band edges with spin–orbit coupling (methods run: r²SCAN, r²SCAN+SOC) used 2.6 vCPU-hours.", "A calculation may also rest on runs that weren't added for it."]}}